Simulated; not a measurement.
{"formula": "Li3ReO4", "space_group": "P2/c", "property": "spin–orbit splittings at the band edges", "method": {"name": "r²SCAN with spin–orbit coupling", "program": "dft", "known_error": "In our tests on 11 semiconductors with no atom heavier than tellurium, r²SCAN's split-off energies were typically 5% under the measured ones (in Carrier and Wei, arXiv:cond-mat/0403409), while its gaps are usually too narrow, and its spin splittings have had only one test against measurement (Sakano et al., arXiv:1205.3005)."}, "notes": ["The bands, and so the gap, were made self-consistent with spin–orbit coupling, with no atom moved.", "The crystal has an inversion, which with time reversal keeps every level twofold, so no band's spins are split.", "Coordinates of k are in the reciprocal axes of the conventional cell."], "caution": "The crystal's structure or ground state is in some doubt; see the notes after the results.", "structure": {"cell": {"a": 5.185, "b": 5.809, "c": 4.776, "beta": 108.61}, "sites": [["Li", "2e", 0, 0.1146, 0.25], ["Li", "2e", 0, 0.6389, 0.25], ["Li", "2f", 0.5, 0.9024, 0.25], ["Re", "2f", 0.5, 0.3891, 0.25], ["O", "4g", 0.2523, 0.3667, 0.5077], ["O", "4g", 0.2734, 0.1586, 0.0173]], "relaxed_in": "r²SCAN", "starting_structure": "a calculated one from the Alexandria database"}, "values": {"r²SCAN_gap_without_the_coupling_eV": 0.3, "r²SCAN_gap_with_the_coupling_eV": 0.25, "valence_top_at": "zone-boundary point k = (0, 0.5, 0)", "conduction_bottom_at": "Γ", "valence_spin_splitting_meV": 0, "valence_spin_splitting_coefficient_α_eV_Å": 0, "conduction_spin_splitting_meV": 0, "conduction_spin_splitting_coefficient_α_eV_Å": 0}, "ground_state": {"method": "r²SCAN", "program": "dft", "energy_above_hull_meV_per_atom": 31, "magnetic_order": "none"}, "notes_on_the_results": {"notes": ["Without the coupling, neither edge is a threefold level that lies clear of the other bands, so no split-off energy is given.", "The remaining notes are on the crystal's structure and ground state.", "In r²SCAN, a gap as narrow as this crystal's is often half the real one, or less."]}, "run_times": {"this_property": ["r²SCAN+SOC single point with band energies (16 atoms, 120 k-points, with a search for the band edges over many further k-points): 5 s on 16 vCPUs (AMD EPYC)."]}}